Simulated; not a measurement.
{"formula": "Sr2CaWO6", "space_group": "P2_1/c", "property": "relaxed structure and ground state", "method": {"name": "r²SCAN+D4", "program": "dft", "in_general": "The crystal is relaxed with density functional theory in a plane-wave PAW code, using r²SCAN+D4, with spin. That is r²SCAN, a meta-GGA functional, with the D4 correction for dispersion forces. DFT starts from a learned potential's guess (PET-MAD or PET-OMat) where that lies near the starting structure, and from the starting structure too where the guess goes far. A few collinear magnetic orders are tried wherever a moment survives, and the relaxation keeps the starting symmetry unless such an order lowers it. All this is at 0 K, for perfectly ordered crystals, without zero-point energy, spin–orbit coupling or a Hubbard U. D4 adds an attraction between pairs of atoms, whose strength goes by their elements, their numbers of neighbours and their estimated charges, and a term for triples. For many elements the pairs' strength can change abruptly with the number of neighbours, which put steps of up to 40 meV per atom in the energies of their measured crystals as we scaled the cells. Such steps turned up with Be, Na, Mg, K, Ca, Cr, Mn, Fe, Co, Ni, Rb, Sr, Tc, Ru, Pd, In, Sn, Cs, Ba, Eu, Re, Os, Tl and Pb, though seldom with some of them. Smaller ones, of up to about 7 meV per atom, also turned up with some of the other elements, most often Mo and W."}, "notes": ["The dispersion term of r²SCAN+D4 can change abruptly with an atom's number of neighbours. As we scaled measured crystals' cells, this put steps of up to 25 meV per atom in the energies of some with Ca, and of up to 14 meV per atom in the energies of some with Sr. We didn't check this crystal or its elements' references for such a step. One could make its cell and energy wrong."], "values": {"volume_Å3_per_atom": 13.77, "density_g_per_cm3": 5.97, "formation_energy_eV_per_atom": -3.094, "band_gap_eV": 3.6, "least_direct_gap_eV": 3.64, "magnetic_order": "none"}, "structure": {"cell": {"a": 5.749, "b": 5.86, "c": 10.005, "beta": 125.23}, "sites": [["Sr", "4e", 0.2393, 0.0426, 0.7487], ["Ca", "2a", 0, 0, 0], ["W", "2d", 0.5, 0, 0.5], ["O", "4e", 0.1912, 0.1876, 0.4598], ["O", "4e", 0.269, 0.7319, 0.4524], ["O", "4e", 0.3557, 0.0269, 0.273]], "relaxed_in": "r²SCAN+D4", "starting_structure": "a measured one from the Crystallography Open Database", "before_relaxation": {"space_group": "P2_1/c", "cell": {"a": 5.8, "b": 5.813, "c": 10.047, "beta": 125.23}, "sites": [["Sr", "4e", 0.2488, 0.0358, 0.7498], ["Ca", "2a", 0, 0, 0], ["W", "2d", 0.5, 0, 0.5], ["O", "4e", 0.181, 0.169, 0.458], ["O", "4e", 0.299, 0.717, 0.46], ["O", "4e", 0.355, 0.018, 0.276]]}}, "measured": ["Measured at 293 K: a = 5.800 Å, b = 5.813 Å, c = 10.047 Å and β = 125.23° (Madariaga et al., Acta Crystallographica B, 2010; COD 2104688). The relaxed volume is 0.5% smaller. In the measured cell, the relaxed fractional coordinates put every atom within 0.17 Å of its measured place."], "notes_on_the_results": {"notes": ["Relaxed Sr₂CaWO₆: space group P2_1/c, 20 atoms in the primitive cell, 13.77 Å³ per atom, 5.97 g/cm³", "Neighbours: Sr has 8 O at 2.49 to 2.90 Å [2 more O at 3.33 to 3.38 Å]. Ca has 6 O (4 at 2.29 and 2 at 2.31 Å) [CaO₆ octahedron]. W has 6 O (4 at 1.92 and 2 at 1.93 Å) [WO₆ octahedron]. O1 has 1 W at 1.92 Å, 1 Ca at 2.29 Å and 3 Sr (1 at 2.52, 1 at 2.78 and 1 at 2.87 Å). O2 has 1 W at 1.93 Å, 1 Ca at 2.31 Å and 3 Sr (1 at 2.52, 1 at 2.75 and 1 at 2.90 Å). O3 has 1 W at 1.92 Å, 1 Ca at 2.29 Å and 2 Sr at 2.49 and 2.59 Å. The shortest Sr–Ca distance is 3.36 Å and Sr–W 3.38 Å.", "DFT ends in this structure both from the starting structure and from a learned potential's guess.", "Formation energy: −3.094 eV per atom, from fcc Sr (space group Fm-3m, ferromagnetic in r²SCAN+D4, unlike the real metal; the moments lower it by about 8 meV per atom), fcc Ca (space group Fm-3m), bcc W (space group Im-3m) and O₂ molecules.", "Magnetism: no moments survive from a start with parallel spins.", "Band gap (r²SCAN+D4): 3.60 eV, indirect, from a point near k = (0.02, 0.37, 0.21) to Γ. The least direct gap is 3.64 eV, at Γ. Here k is in the reciprocal axes of the conventional cell."]}, "run_times": {"this_calculation": ["r²SCAN+D4 single point, 2 runs (20 atoms, 36 k-points, spin-polarised): 15 s each on 4 vCPUs (AMD EPYC).", "r²SCAN+D4 single point (20 atoms, 150 k-points): 6 s on 16 vCPUs (AMD EPYC).", "r²SCAN+D4 relaxation, 2 runs (20 atoms): 7 s (36 k-points, 5 steps) and 21 s (24 k-points, 4 steps) on 16 vCPUs.", "r²SCAN+D4 single point with band energies, 2 runs (20 atoms, 36 k-points): 12 s (bands at 97 k-points) and 21 s (bands at 62 k-points) on 16 vCPUs (AMD EPYC).", "Together these used 20 vCPU-minutes."]}}